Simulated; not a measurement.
{"material": "amorphous Hf₂₈La₂₆Si₂₃Ta₂₃ oxide", "family": "amorphous high-κ oxides", "design": {"base": "Hf", "second": "La", "second_percent": 26, "third": "Si", "third_percent": 23, "fourth": "Ta", "fourth_percent": 23, "nitrogen": 0}, "nominal_atomic_percent": {"Hf": 9.38, "La": 8.71, "O": 66.5, "Si": 7.71, "Ta": 7.71}, "method": "One cell of this glass, which learned potentials quenched from the melt and DFT then relaxed. One cell's values scatter about the glass's. Springs kept the hot anions from pairing. So fast a quench leaves more disorder than a real glass has, and the composition may really crystallise or unmix. VASP then calculated the cells in r²SCAN+rVV10 at one k-point, without spin. A cell counts as relaxed if no force is over 0.15 eV/Å. A learned potential proposes how the ions follow a strain or a field, and directions in which it slides are pinned. That can leave one cell's modulus a fifth too high. The moduli are Voigt's averages, an upper bound. Neighbours are counted within 1.32 times the cation's usual distance to its three nearest anions, and their means are over the cations. The mean bond length averages each kind of bond's median. The formation energy is from the elements' crystals and molecules, whose runs had their own cutoff and k-meshes, with no correction. The electrons' responses are plain r²SCAN's. The spectrum is of independent electrons on a finer mesh, with the empty bands raised by HSE06's shift. Tauc's line is fitted where α is 30,000 to 200,000 per cm, and no gap is given where it ends well below the cells' lowest transitions. The index is at 633 nm, from ε∞ in a finite field, with that spectrum's dispersion.", "check_against_measurements": {"summary": "Against measurements on dense films and bulk glasses of oxides and oxynitrides, this method's mean error, and its root-mean-square error in a change, were: density 1% low and 5% (45 cases); Young's modulus 18% low and 21% (29 cases); index 1% high and 3% (34 cases); dielectric constant κ 3% low and 37% (76 cases); Tauc gap 13% low and 23% (31 cases, and 1 with no value). Over amorphous materials of all sorts, they were 1% high and 2% for 50 bond lengths, and 1% high and 13% for 53 coordination numbers. No formation energy or thermal conductivity was compared.", "properties": {"density": {"bar": "met", "least_change_taken_as_resolved": "12%"}, "Young's modulus": {"bar": "missed, with an error in a change of 21% (23% among films), against a bar of 11% and 64% for predicting no change", "least_change_taken_as_resolved": "26%"}, "refractive index": {"bar": "missed, with an error in a change of 4.1% among films, against a bar of 3.5% and 19% for predicting no change", "least_change_taken_as_resolved": "7%"}, "dielectric constant κ": {"bar": "missed, with an error in a change of 37% (45% among films), against a bar of 15% and 90% for predicting no change", "least_change_taken_as_resolved": "57%"}, "Tauc gap": {"bar": "missed, with an error in a change of 23%, against a bar of 9% and 39% for predicting no change", "least_change_taken_as_resolved": "26%"}, "mean bond length": {"bar": "missed, with an error in a change of 2.7% among films, against a bar of 2% and 22% for predicting no change", "least_change_taken_as_resolved": "4%"}, "mean coordination number": {"bar": "missed, with an error in a change of 13% (15% among films), against a bar of 10% and 69% for predicting no change", "least_change_taken_as_resolved": "17%"}}}, "atoms_in_the_cell": {"Hf": 9, "La": 9, "O": 65, "Si": 8, "Ta": 7}, "density_g_per_cm3": 6.453, "youngs_modulus_gpa": 94.202, "mean_coordination": 5.727, "mean_bond_length_angstrom": 2.129, "formation_energy_ev_per_atom": -3.417, "static_dielectric_constant": 14.466, "refractive_index": 1.931, "tauc_gap_ev": 5.086, "bulk_modulus_gpa": 70.367, "shear_modulus_gpa": 36.888, "electronic_dielectric_constant": 3.624, "hse06_gap_between_levels_at_gamma_ev": 4.936, "failures": [], "structure_from_the_learned_potential": {"cubic_cell_side_angstrom": 11.213, "positions_angstrom": {"Hf": [[2.917, 10.261, 2.966], [7.998, 7.814, 3.805], [10.703, 2.123, 2.99], [9.225, 9.808, 6.911], [4.644, 7.478, 4.056], [6.692, 2.338, 2.323], [6.69, 4.921, 4.285], [8.332, 11.131, 4.044], [3.963, 3.518, 0.058]], "La": [[7.495, 5.503, 0.744], [0.663, 4.729, 0.646], [6.276, 4.622, 8.034], [3.157, 4.248, 3.687], [10.423, 5.313, 4.381], [7.416, 8.259, 9.709], [1.898, 8.022, 6.719], [4.171, 8.088, 0.278], [10.34, 8.582, 1.353]], "O": [[7.244, 9.697, 7.366], [9.079, 10.653, 0.205], [7.578, 4.339, 9.79], [5.042, 3.103, 9.494], [9.61, 4.604, 11.189], [8.674, 2.792, 7.864], [2.524, 7.211, 4.427], [2.436, 8.216, 10.027], [9.623, 7.067, 2.946], [8.986, 0.494, 6.02], [4.837, 9.279, 8.349], [0.212, 4.145, 9.312], [8.155, 6.137, 4.945], [2.451, 10.088, 7.563], [9.798, 1.981, 10.159], [4.039, 0.542, 3.787], [8.587, 7.525, 0.185], [1.613, 8.548, 2.305], [6.957, 1.313, 0.545], [1.769, 10.238, 4.558], [9.444, 5.47, 8.284], [8.756, 1.446, 2.718], [2.742, 3.919, 1.588], [7.669, 4.023, 2.808], [1.038, 3.657, 6.642], [6.313, 8.433, 4.917], [9.267, 8.045, 7.936], [6.454, 6.696, 2.947], [0.702, 1.596, 1.459], [4.402, 9.028, 2.734], [0.978, 0.581, 10.307], [7.144, 3.842, 5.933], [3.082, 1.803, 11.21], [10.944, 6.637, 6.337], [5.352, 2.954, 3.873], [10.603, 0.092, 3.994], [9.663, 2.967, 4.965], [9.731, 10.947, 8.512], [5.221, 2.377, 7.057], [1.058, 2.881, 4.167], [3.138, 2.395, 5.485], [2.434, 10.834, 1.158], [3.522, 6.62, 2.238], [6.372, 6.999, 7.65], [2.709, 4.674, 10.143], [5.86, 6.788, 10.678], [0.831, 1.025, 6.035], [8.266, 9.614, 2.511], [10.474, 3.928, 2.423], [11.142, 9.348, 10.366], [2.628, 5.765, 7.546], [5.641, 3.645, 1.153], [4.24, 0.568, 8.815], [6.902, 1.261, 5.074], [2.841, 2.691, 8.222], [4.858, 5.56, 4.768], [0.367, 7.231, 8.72], [11.145, 9.735, 6.224], [6.194, 9.681, 0.147], [8.747, 9.32, 4.982], [0.473, 7.014, 0.133], [4.141, 8.182, 5.965], [6.566, 0.2, 2.791], [1.052, 5.862, 2.827], [4.66, 11.037, 6.358]], "Si": [[0.854, 8.007, 10.109], [10.268, 6.769, 7.794], [3.933, 10.549, 7.799], [2.064, 7.11, 2.869], [1.816, 0.931, 0.443], [4.344, 2.121, 8.409], [1.497, 2.445, 5.689], [0.45, 10.88, 5.211]], "Ta": [[7.308, 10.794, 1.093], [9.44, 3.853, 9.501], [1.889, 4.329, 8.377], [4.866, 1.402, 5.219], [10.347, 0.181, 10.142], [5.829, 8.541, 6.823], [8.377, 2.338, 6.109]]}}, "structure_relaxed_by_dft": {"cubic_cell_side_angstrom": 11.151, "positions_angstrom": {"Hf": [[2.763, 10.376, 2.851], [7.856, 7.788, 3.752], [10.816, 1.89, 2.983], [9.161, 9.72, 6.869], [4.504, 7.51, 3.997], [6.751, 2.387, 2.336], [6.555, 4.917, 4.249], [8.299, 11.059, 4.037], [4.014, 3.496, 0.12]], "La": [[7.489, 5.609, 0.785], [0.74, 4.766, 0.596], [6.419, 4.609, 7.999], [3.022, 4.298, 3.752], [10.162, 5.183, 4.214], [7.272, 8.319, 9.599], [1.884, 7.962, 6.771], [4.033, 8.199, 0.215], [10.221, 8.513, 1.308]], "O": [[7.179, 9.684, 7.299], [9.066, 10.614, 0.207], [7.525, 4.259, 9.88], [5.044, 3.141, 9.46], [9.605, 4.661, 0.03], [8.589, 2.782, 7.866], [2.411, 7.139, 4.437], [2.399, 8.138, 9.706], [9.282, 6.868, 2.689], [8.898, 0.455, 6.003], [4.798, 9.239, 8.287], [0.189, 4.162, 9.257], [8.012, 6.167, 4.932], [2.421, 10.107, 7.509], [9.778, 1.968, 10.169], [3.991, 0.646, 3.677], [8.593, 7.54, 0.005], [1.39, 8.629, 2.416], [6.993, 1.41, 0.55], [1.839, 10.254, 4.589], [9.239, 5.385, 8.24], [8.817, 1.359, 2.673], [2.766, 3.916, 1.632], [7.751, 4.056, 2.868], [1.047, 3.638, 6.631], [6.195, 8.505, 4.808], [9.127, 7.947, 7.836], [6.291, 6.682, 2.921], [1.176, 0.899, 1.838], [4.21, 9.094, 2.761], [1.016, 0.667, 10.339], [7.175, 3.86, 5.86], [3.228, 1.727, 0.139], [10.78, 6.456, 6.24], [5.341, 3.028, 3.867], [10.561, 0.016, 4.078], [9.657, 2.855, 4.908], [9.662, 10.895, 8.455], [5.26, 2.403, 7.004], [1.084, 2.747, 4.199], [3.138, 2.364, 5.528], [2.801, 10.416, 0.77], [3.337, 6.709, 2.189], [6.317, 6.971, 7.539], [2.704, 4.595, 10.135], [5.81, 6.864, 10.652], [0.8, 0.986, 6.148], [8.183, 9.558, 2.479], [10.652, 3.637, 2.264], [11.116, 9.335, 10.247], [2.632, 5.745, 7.538], [5.682, 3.713, 1.209], [4.29, 0.594, 8.761], [6.891, 1.306, 5.0], [2.851, 2.668, 8.195], [4.74, 5.583, 4.749], [0.243, 7.122, 8.651], [11.103, 9.592, 6.242], [6.127, 9.727, 0.144], [8.71, 9.223, 4.938], [0.571, 7.057, 0.138], [4.061, 8.153, 5.922], [6.542, 0.266, 2.777], [0.871, 5.917, 2.808], [4.658, 10.993, 6.283]], "Si": [[0.833, 7.958, 9.963], [10.102, 6.646, 7.693], [3.916, 10.532, 7.739], [1.898, 7.167, 2.889], [2.06, 0.667, 0.418], [4.38, 2.153, 8.361], [1.496, 2.377, 5.744], [0.497, 10.774, 5.286]], "Ta": [[7.283, 10.804, 1.085], [9.378, 3.81, 9.541], [1.887, 4.303, 8.347], [4.84, 1.427, 5.151], [10.337, 0.148, 10.077], [5.766, 8.525, 6.725], [8.343, 2.316, 6.089]]}}, "run_times": ["melt and quench on the learned potential PET-MAD-S 1.6 (with VASP's single points, to correct its pressure), 6 runs (96 to 99 atoms): 5,484 to 6,469 s each on 4 vCPUs (AMD EPYC).", "r²SCAN+rVV10 relaxation in VASP, 6 runs (96 to 99 atoms): 451 to 2,777 s each on 16 vCPUs (AMD EPYC, Intel Xeon).", "r²SCAN response to a field in VASP, 4 runs (98 to 99 atoms): 1,423 to 3,649 s each on 16 vCPUs (AMD EPYC, Intel Xeon).", "r²SCAN+rVV10 force constants in VASP, 4 runs (98 to 99 atoms): 744 to 1,564 s each on 16 vCPUs (AMD EPYC, Intel Xeon).", "r²SCAN+rVV10 elastic constants in VASP, 6 runs (96 to 99 atoms): 755 to 6,567 s each on 16 vCPUs (AMD EPYC, Intel Xeon).", "HSE06 levels in VASP, 4 runs (98 to 99 atoms): 221 to 335 s each on 16 vCPUs (AMD EPYC).", "r²SCAN optical spectrum in VASP, 4 runs (98 to 99 atoms): 553 to 999 s each on 16 vCPUs (AMD EPYC, Intel Xeon)."]}